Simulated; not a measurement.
{"formula": "Hf2Al3", "space_group": "Fdd2", "property": "orbital make-up of the electronic states", "method": {"name": "r²SCAN, with Löwdin's projections of the states", "program": "our DFT code", "known_error": "In our tests on 61 crystals, our DFT code and VASP agreed within 0.05 eV on a centre and 1 point on a share nine times in ten, but another choice of orbitals often changes a share by 10 to 60% of itself, and typically moves a centre by 0.1 eV, or by 0.3 for an early metal's d and 0.7 for a metal's p."}, "notes": ["Our DFT code projects the states on free atoms' orbitals, made orthogonal by Löwdin's method, and our own script averages over energy, so counts and shares are approximate.", "A shell's centre is the mean energy of the middle 80% of its filled states, over all its element's atoms, and its marks are the means around their 10% and 90% points. Its count includes its share of the bonds, so a formally empty shell has one too.", "Energies are from the Fermi level, and states are counted down to −17 eV. A shell may have gaps between its marks, so its centre is a mean and needn't be a level. Weight in a distant band can pull a mark far out, and the centre too.", "Densities of states are of both spins, and are converged to about 5%, except beside narrow peaks and in dips. Those at the Fermi level are averaged over about 0.1 eV, so beside a steep edge they take in its tail.", "The rest of the states lies in shells that aren't named, such as most elements' outer s, or in no orbital, as between the atoms. Most metals' empty p shells aren't projected on, so their neighbours' counts and shares take in part of that weight.", "These states are calculated without spin–orbit coupling, which would split Hf 5d."], "structure": {"cell": {"a": 9.491, "b": 13.766, "c": 5.496}, "sites": [["Hf", "16b", 0.0665, 0.1971, 0], ["Al", "8a", 0, 0, 0.1347], ["Al", "16b", 0.068, 0.1147, 0.5084]], "relaxed_in": "r²SCAN", "starting_structure": "a calculated one from the Materials Project"}, "values": {"filled_shells": {"Hf 5d": {"electrons_per_atom": 3.2, "centre_eV": -1.73, "lower_mark_eV": -5.0, "upper_mark_eV": -0.3}, "Al 3p": {"electrons_per_atom": 2.2, "centre_eV": -3.14, "lower_mark_eV": -7.1, "upper_mark_eV": -0.9}}, "states_at_the_fermi_level_per_eV_per_atom": 0.45, "mean_states_per_eV_per_atom_in_ranges_from_the_fermi_level": {"−1.5 to 0 eV": 0.71, "−0.3 to 0 eV": 0.62, "0 to 0.3 eV": 0.33, "0 to 1.5 eV": 0.37}, "shares_at_the_fermi_level_percent": {"Hf 5d": 74, "Al 3p": 20, "the rest": 6}, "states_at_the_fermi_level_per_eV_per_atom_of_its_element": {"Hf 5d": 0.82, "Al 3p": 0.15}}, "ground_state": {"method": "r²SCAN", "program": "our DFT code", "energy_above_hull_meV_per_atom": 20, "magnetic_order": "none"}, "notes_on_the_results": {"notes": ["Within 1.5 eV of the Fermi level the density of states, per eV and atom and averaged over about 0.1 eV, is highest (1.08) at −1.40 eV. It stays above half of that from −2.33 to −1.23 eV. Within 1.5 eV of the Fermi level it is lowest (0.19) at +0.75 eV."]}, "run_times": {"this_property": ["Our DFT code, r²SCAN single point with density of states (10 atoms, 8×8×8 k-mesh, 15×15×15 k-mesh for the density of states): 59 s on 16 vCPUs (AMD EPYC)."]}}